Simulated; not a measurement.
{"formula": "Ba2Zr7O16", "space_group": "R-3", "property": "point defect", "of": {"defect": "Zr vacancy", "site": ["Zr", "18f", 0.0021, 0.3689, 0.8837]}, "method": {"name": "HSE06 supercell at one k-point, with the atoms held where r²SCAN left them after a search in PBEsol, and corrected for its size", "program": "VASP 6.6.1, with our DFT code for the band gap and the permittivities, and pydefect 0.10.1 for the correction"}, "notes": ["The remaining notes are on the crystal's structure and ground state.", "The gap in r²SCAN is typically 20 to 30% too narrow, by our tests."], "caution": "Some of these results are doubtful; see the notes after them.", "structure": {"cell": {"a": 6.479, "c": 27.197}, "sites": [["Ba", "6c", 0, 0, 0.3337], ["Zr", "3a", 0, 0, 0], ["Zr", "18f", 0.0021, 0.3689, 0.8837], ["O", "6c", 0, 0, 0.2342], ["O", "6c", 0, 0, 0.4315], ["O", "18f", 0.0054, 0.2693, 0.9551], ["O", "18f", 0.0132, 0.2889, 0.1374]], "relaxed_in": "r²SCAN", "starting_structure": "a calculated one from the Materials Project"}, "values": {"stable_charges": null, "transition_levels": null}, "ground_state": {"method": "r²SCAN", "program": "our DFT code", "energy_above_hull_meV_per_atom": 34, "magnetic_order": "none"}, "notes_on_the_results": {"notes": ["Charges from +4 to −4 were calculated, in a supercell of 75 atoms whose images lie 9.8 Å apart. There, at one mean-value k-point, away from Γ, VASP relaxed 92 defect structures with PBEsol, and then, with r²SCAN, the best at each charge that the defect held. A relaxation stops, often at its first step in the second functional, once it is predicted to gain under 4 meV more in the first or 8 meV in the second, and that gain is counted. One that runs out of steps may have up to 50 meV left. The size correction (after Kumagai and Oba) uses a static permittivity of 21 to 24 by axis. Of two sites it is on the one that is lowest at a charge of −4, by 1.82 eV in PBEsol. Its other charges were started only there, and on another site its levels may differ.", "VASP then ran HSE06 on ten of the defect's structures and on the perfect cell, with the atoms held. Those are the states that were stable in r²SCAN or might become so, and the hybrid hasn't tested any other charge. The valence-band top is the perfect cell's highest level, moved by r²SCAN's step from its k-point to the true top, and the gap of 5.4 eV is HSE06's by our DFT code.", "Its levels in HSE06 aren't settled, since not every run finished soundly.", "Counting from the valence-band top, the study from r²SCAN's energies, in the same gap, has (+4/+3) at 0.01 eV; (+3/+2) at 1.12 eV; (+2/0) at 1.23 eV; (0/−1) at 1.89 eV; (−1/−4) at 1.98 eV. Not all of that study's levels are settled.", "These further numbers aren't settled. By HSE06's own states, at +3, +2, +1, 0, −1, −2, −3 and −4, (+3/+2) lies 1.08 eV above the valence-band top, (+2/0) lies 1.40 eV above the valence-band top, (0/−1) lies 1.79 eV above the valence-band top, the metastable (−3/−4) lies 1.81 eV above the valence-band top and (−1/−4) lies 2.07 eV above the valence-band top."], "on_the_method": {"known_error": "This sort of defect wasn't checked systematically, but donors' levels deeper than 0.1 eV were 0.3 eV from measured ones on average, and anion vacancies' 0.5 eV."}}, "run_times": {"this_property": ["Our DFT code, r²SCAN single point (25 atoms, 32 k-points): 13 s on 4 vCPUs (Intel Xeon Platinum 8259CL).", "Our DFT code, HSE06 single point with band energies (25 atoms, 25 k-points, bands at 4 k-points): 82 s on 16 vCPUs (AMD EPYC).", "Our DFT code, r²SCAN single point with band energies (25 atoms, 81 k-points, bands at 4 k-points): 16 s on 4 vCPUs (AMD EPYC).", "Our DFT code, r²SCAN DFPT Γ-point phonons, permittivity and Born charges with their ground state (25 atoms, 32 k-points, further k-points of its own for the field's response): 55 s on 16 vCPUs (Intel Xeon).", "pydefect, finite-size charge corrections, 100 runs: 2 to 5 s each on 4 vCPUs, summing to 4.0 min.", "Its runs, timed or not, include those on the perfect crystal, and the semilocal search for the defect's structures."]}}